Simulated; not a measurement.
{"formula": "BaSrPd4Si2", "space_group": "P-6m2", "property": "optical response and colour of a metal", "method": {"name": "r²SCAN", "program": "dft", "known_error": "In our tests on 21 metals, its reflectance near 633 nm missed the measured one by 4 percentage points in the median, but by 19 to 28 in copper, TiN and AuAl₂, and in an earlier test by 38 in VN."}, "notes": ["The spectrum is that of independent particles, without local fields or spin–orbit coupling. The free electrons' damping isn't calculated, but taken as 0.1 eV. The transitions between bands are smeared by 0.1 eV, and their lifetimes, which would smooth peaks and dips, are left out.", "A reflectance is a flat surface's at normal incidence, and the colour is that of its mirror reflection in daylight. They and ε are means over polarisations. The film is free-standing and has that mean ε, and the sunlight is AM1.5G. The sphere is far smaller than the wavelength, and a value for a range is a mean over photon energy.", "The lowest plasmon is taken as the first energy at which ε₁ rises through zero with an ε₂ under 2, or under 5 if that zero is sharp. The strongest peak of energy loss can lie far higher. Over 8 eV ε₁ often grazes zero, so the plasmon can be many eV wide, and another zero could have counted. Its energy hasn't been tested against measurement."], "values": {"unscreened_plasma_energy_of_free_electrons_eV": 5.92, "least_unscreened_plasma_energy_over_polarisations_eV": 0.91, "polarisation_of_plasmon_and_onset": "across c", "lowest_plasmon_eV": 11.24, "interband_onset_eV": null, "reflectance_percent": {"450 nm": 42, "550 nm": 45, "633 nm": 64, "650 nm": 67}, "permittivity_at_633_nm": {"ε1": -5.1, "ε2": 8.6}, "interband_ε2": {"0.5 eV": 14, "0.75 eV": 5.4, "1 eV": 5.0, "1.25 eV": 5.3, "1.5 eV": 9.3, "2 eV": 7.8, "3 eV": 5.7, "5 eV": 5.9}, "plasmonic_quality_−ε1/ε2_at_633_nm": 0.6, "colour_CIELAB": {"L*": 76, "a*": 10, "b*": 8, "C*": 13}, "sunlight_absorbed_by_an_opaque_piece_percent": 37, "daylight_through_a_10_nm_film_percent": 49, "width_of_hyperbolic_range_eV": 0.86, "absorption_of_a_small_sphere_in_water_um2_per_um3": {"400 to 700 nm": 34, "700 to 1350 nm": 2.9}, "mean_interband_ε2_from_800_to_2500_nm": 6.5}, "structure": {"cell": {"a": 4.28, "c": 11.028}, "sites": [["Ba", "1a", 0, 0, 0], ["Sr", "1d", "1/3", "2/3", 0.5], ["Pd", "2g", 0, 0, 0.3052], ["Pd", "2h", "1/3", "2/3", 0.211], ["Si", "2i", "2/3", "1/3", 0.2586]], "relaxed_in": "r²SCAN", "starting_structure": "a calculated one from the Open Quantum Materials Database"}, "ground_state": {"method": "r²SCAN", "program": "dft", "energy_above_hull_meV_per_atom": 66, "magnetic_order": "none"}, "notes_on_the_results": {"notes": ["The free electrons' plasma energy is 5.92 eV (7.2 across c and 0.9 along c). The plasmon is given for light polarised across c, where the crystal conducts best. That polarisation's ε₁ first rises through zero at 3.47 eV, but with an ε₂ of 4.7 that is too damped to count as a plasmon. With such a loss a zero counts only if its width is under a fifth of its energy, and this one's width is 2.25 eV. The lowest zero that is sharp, or has little loss, is the plasmon at 11.24 eV. By axis, the lowest plasmons are: none under 8 eV (a zero at 3.47 eV is too damped) across c and 0.62 eV along c.", "Up to 8 eV, the mean ε₂ of the transitions between bands has local peaks of 11 at 1.7 eV and 6.2 at 4.7 eV. For light polarised across c, the ε₂ of the transitions between bands is already over 1 at 0.3 eV, the lowest energy that is looked at, so no onset is given. A clear window, in which it stays under 1 just above the plasmon, is looked for only where the plasmon lies under 5 eV.", "At 633 nm, by axis, ε is −7.0 + 4.6i across c and −1.4 + 17i along c. Depending on the polarisation, it reflects 70% across c and 52% along c, a contrast of 18 points.", "Between 0.5 and 5 eV, a small sphere of it in water absorbs with its most prominent peak at 3.24 eV, where its cross-section for each volume is 50 μm² per μm³ and ε is −1.6 + 4.6i for the polarisation that absorbs most. By 5 eV that cross-section has risen further, to 67. The sphere's plasmon needs ε₁ near −3.5 and a small ε₂.", "From 0.65 eV to 1.51 eV the crystal is hyperbolic: ε₁ is negative for one polarisation and positive for another, and in both larger in size than ε₂. The loss matters least at 0.80 eV, where ε is −79 + 17i across c and 10 + 2.1i along c. Its lower end is set by the positive ε₁, and just beyond it ε is 2.1 + 2.6i along c. Its upper end is set by the positive ε₁, and just beyond it ε is 21 + 22i along c."]}, "run_times": {"this_property": ["r²SCAN single point with independent-particle optics (8 atoms, 400 k-points, 132 bands, k·p interpolation between the k-points): 90 s on 4 vCPUs (AMD EPYC)."]}}